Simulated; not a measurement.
{"formula": "BaAc3Fe4O12", "space_group": "Amm2", "property": "band gap", "method": {"name": "HSE06, without phonons or spin–orbit coupling", "program": "dft", "known_error": "In our tests HSE06 left no gap in two magnets that are measured to have one of about 1 eV or more."}, "notes": ["The calculation keeps the crystal's symmetry, so it could miss a gap that needs orbitals or charges to order, or atoms to pair.", "The remaining notes are on the crystal's structure and ground state.", "r²SCAN+U can choose the wrong magnetic order, or give one to a crystal that really has none."], "caution": "The crystal's structure or ground state is in some doubt; see the notes after the results.", "values": {"band_gap_eV": 0.0, "sizes_of_the_largest_moments_within_atomic_spheres_μB": {"Fe": 3.87, "O": 0.12}}, "structure": {"cell": {"a": 7.913, "b": 7.887, "c": 8.065}, "sites": [["Ba", "2a", 0, 0, 0], ["Fe", "8f", 0.248, 0.2498, 0.2511], ["Ac", "2a", 0, 0, 0.5011], ["Ac", "2b", 0.5, 0, 0.0009], ["Ac", "2b", 0.5, 0, 0.503], ["O", "4c", 0.2392, 0, 0.7448], ["O", "4c", 0.2747, 0, 0.2514], ["O", "4d", 0, 0.2328, 0.256], ["O", "4e", 0.5, 0.2311, 0.7528], ["O", "8f", 0.2566, 0.2444, 0.5012]], "relaxed_in": "r²SCAN+U (U = 2.5 eV on Fe)", "starting_structure": "a guess, made by putting other elements into another crystal's structure, and relaxing or resizing it with learned potentials"}, "ground_state": {"method": "r²SCAN+U", "program": "dft", "energy_above_hull_meV_per_atom": 5, "band_gap_eV": 0.0, "band_gap_with_spin_orbit_eV": 0.0, "magnetic_order": "antiferromagnetic", "kind_of_order_is_decided_in_this_method": false}, "notes_on_the_results": {"notes": ["The remaining notes are on the crystal's structure and ground state.", "The crystal's relaxation began in space group Pmm2 with 20 atoms in the primitive cell, and didn't keep that symmetry.", "The magnetic order is undecided, since the lowest states are too close to rank with confidence.", "The ground state's Fermi level lies about 0.6 eV below a gap of about 1.1 eV, with 2 holes between them for every 40 atoms.", "The crystal comes out as a metal with its U, which suits insulators: a U favours moments, and an order of charges or orbitals that would open a gap can be missed."]}, "run_times": {"this_property": ["HSE06 single point with band energies, 2 runs (40 atoms, 12 k-points, bands at 3 k-points, spin-polarised): 2.5 to 2.6 min each on 32 vCPUs (Intel Xeon).", "PBEsol+U single point, 2 runs (40 atoms, 6 k-points, spin-polarised): 82 s to 2.6 min each on 4 vCPUs (Intel Xeon).", "PBEsol+U search for the lowest filling of the orbitals (40 atoms, 6 k-points, spin-polarised, light settings): 1.7 min on 4 vCPUs (Intel Xeon).", "Together these used 3.1 vCPU-hours."]}}